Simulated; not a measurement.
{"formula": "HfS2", "space_group": "P-3m1", "property": "a dopant's or impurity's charge states, levels and formation energy", "of": {"defect": "O on S's site"}, "series": ["Guests on S's site in HfS2 (P-3m1)", "O on S's site in different crystals"], "results": {"r²SCAN+rVV10": {"method": {"name": "r²SCAN+rVV10 supercell at one k-point, searched from several starting structures in PBEsol, corrected for its size, and set against HSE06's band edges, with the energies of the states that are stable or nearly so from a larger supercell of 108 atoms at four k-points", "program": "VASP 6.6.1 for the supercells and the alignment of the band edges, and our DFT code for the host's permittivities, gap in HSE06 and competing phases, with our own scripts for the search, the relaxations and the size correction", "known_error": "As it's run here, against 16 measured levels of s and p elements on a site (12 in Si or Ge), this method was 0.09 eV off on average, or 7% of the gap (34% at worst), where guessing mid-gap is 31% off. That passed our mark. It gave no value for 2 more. The tests of the method as it's run here weren't blind: the calculation, and our rules for which values count, were refined after results on those cases had been seen, though nothing was fitted to them. Formation energies were checked only for 8 interstitial 3d metals in Si, and were 0.43 eV (16%) from measured ones on average, and mostly too low.", "formation_energies": "They are VASP's, all raised by 0.18 eV, which is our DFT code's difference from it on single points at a charge of 0, each with its own elements. That is because VASP's PAW files here are lighter."}, "values": {"host_band_gap_in_HSE06_eV": 1.85, "stable_charges": [0], "transition_levels": [], "formation_energy_with_fermi_level_at_valence_band_top_eV": {"0": 0.74}, "formation_energy_with_fermi_level_in_mid_gap_eV": 0.74, "growth_for_these_energies": {"favours_the_defect": "most", "chemical_potentials_from_elements_at_0_K_eV": {"O": -5.0, "S": -1.85}, "in_equilibrium_with": ["solid HfOS from the Materials Project"]}}, "bader_charges": {"method": "Bader's partition of r²SCAN+rVV10's density in our DFT code, on VASP's structures and spins, in units of e. They are usually much smaller than formal charges.", "by_the_cell's_charge": {"0": {"guest": -1.33, "atom_that_it_replaces": -1.12, "nearest_neighbours": [{"element": "Hf", "count": 3, "mean_charge": 2.34, "in_the_perfect_crystal": 2.25}]}}}, "second_code": {"method": "Our DFT code repeated the stable states in r²SCAN+rVV10 as single points on VASP's structures and spins, with its own PAW files and its own energies of the elements. It then searched each for a lower electronic state, with the spin free and the atoms held. The structures, the band edges, any change in a larger supercell and any hydrogen-like estimate are taken from the first calculation, so those aren't checked.", "formation_energy_from_the_elements_in_mid_gap": {"VASP_eV": -2.59, "dft_eV": -2.41, "difference_as_percent": 7.0}, "search_by_charge": {"0": "It found no state more than 0.05 eV lower."}}}, "HSE06": {"method": {"name": "HSE06 supercell at one k-point, with the atoms relaxed from where r²SCAN+rVV10 left them after a search in PBEsol, and corrected for its size, with r²SCAN+rVV10's changes of energy in a larger supercell of 108 atoms at four k-points", "program": "Our DFT code, after the semilocal runs in VASP 6.6.1, with our own scripts for the search, the relaxations and the size correction", "known_error": "As it's run here, against 18 measured levels of s and p elements on a site (13 in Si or Ge), this method was 0.08 eV off on average, or 9% of the gap (36% at worst), and mostly too high, where guessing mid-gap is 32% off. That passed our mark. The tests of the method as it's run here weren't blind: the calculation, and our rules for which values count, were refined after results on those cases had been seen, though nothing was fitted to them."}, "values": {"host_band_gap_eV": 1.86, "stable_charges": [0], "transition_levels": []}}, "DD-RSH-CAM": {"method": {"name": "DD-RSH-CAM supercell at one k-point, with the atoms relaxed from where r²SCAN+rVV10 left them after a search in PBEsol, and corrected for its size, with r²SCAN+rVV10's changes of energy in a larger supercell of 108 atoms at four k-points", "program": "Our DFT code, after the semilocal runs in VASP 6.6.1, with our own scripts for the search, the relaxations and the size correction", "known_error": "As it's run here, against 16 measured levels of s and p elements on a site (13 in Si or Ge), this method was 0.10 eV off on average, or 10% of the gap (42% at worst), and mostly too high, where guessing mid-gap is 31% off. That passed our mark. It gave no value for 2 more. The tests of the method as it's run here weren't blind: the calculation, and our rules for which values count, were refined after results on those cases had been seen, though nothing was fitted to them."}, "values": {"host_band_gap_eV": 2.07, "stable_charges": [0], "transition_levels": []}}}, "agreement": "The functionals r²SCAN+rVV10, HSE06 and DD-RSH-CAM agree that this defect stays neutral, with no donor or acceptor level. These results aren't independent: the hybrids start from r²SCAN+rVV10's structures and spins, or from each other's, and try no other charge, and r²SCAN+rVV10 takes HSE06's band edges.", "formation_energy_from_the_elements_in_mid_gap": {"about": "The guest comes from its element at 0 K, and any atom that it replaces returns to its own, so no compound limits their chemical potentials. The Fermi level is in the middle of HSE06's gap, and each method has its own lowest charge there. The elements have r²SCAN's structures and magnetic orders in each method, but for weak moments and moves worth under 0.05 eV, and any change that r²SCAN found in a larger supercell is added in each. Unless it's noted otherwise, the r²SCAN and rev-vdW-DF2 values are VASP's, shifted by our DFT code's difference from it on single points in r²SCAN. The HSE06 value comes from the same code and supercells as its levels, with no dispersion forces. The rev-vdW-DF2 value comes from single points in VASP on r²SCAN's structures and spins, at each charge within 0.5 eV of the lowest in r²SCAN. HSE06's and rev-vdW-DF2's formation energies haven't been checked against measurements.", "r²SCAN+rVV10": {"program": "VASP, shifted towards our DFT code", "charge": 0, "energy_eV": -2.41}, "HSE06": {"program": "our DFT code", "charge": 0, "energy_eV": -2.36, "by_charge_with_fermi_level_at_valence_band_top_eV": {"0": -2.36}}, "rev-vdW-DF2": {"program": "VASP, shifted towards our DFT code", "charge": 0, "energy_eV": -2.39}, "agreement": {"on_the_sign": "they agree", "spread_eV": 0.05, "spread_as_percent_of_the_mean_size": 2}}, "explaining_quantities": {"about": "These are for the first supercell, and the charges that came out stable, except those whose energy is only an estimate. Each functional relaxes from the last one's structure, and stops once it's predicted to gain under 8 meV more (16 in r²SCAN, after its first step), so distances may be a few hundredths of an Å off its own minimum, or still the last one's. One k-point can split bonds that should be equal, by as much as 6% for a soft centre in a narrow gap, and so a splitting of that size doesn't show a real distortion. A guest's move off its site may be false too. Orbitals are Kohn–Sham ones at the supercell's one k-point, which misses the band edges, and count from that functional's own valence-band top with no correction for the cell's charge, so they aren't transition levels. The nearest atoms needn't all be bonded.", "host_band_edges_on_r²SCAN+rVV10's_structure_with_the_mean_potentials_aligned": {"r²SCAN+rVV10": {"valence_band_top_eV": 0.0, "conduction_band_bottom_eV": 1.35}, "HSE06": {"valence_band_top_eV": -0.3, "conduction_band_bottom_eV": 1.56}}, "host_static_permittivity_in_r²SCAN_principal_values": [5.4, 35.5, 35.5], "r²SCAN+rVV10": {"moments_and_shares": "within VASP's atomic spheres", "nearest_atoms_of_the_replaced_atom_Å": {"Hf": [2.54, 2.54, 2.54]}, "by_charge": {"0": {"no_atom_moved_in_this_functional": true, "nearest_atoms_Å": {"Hf": [2.1, 2.1, 2.11]}, "guest_off_its_site_Å": 0.74, "largest_move_of_a_host_atom_Å": 0.11, "the_cell's_moment_μB": 0, "highest_filled_orbital": {"eV": -0.21, "percent_on_the_guest": 0}, "lowest_empty_orbital": {"eV": 1.59, "percent_on_the_guest": 0}}}}, "HSE06": {"moments_and_shares": "Hirshfeld's and Voronoi's, in our DFT code", "nearest_atoms_of_the_replaced_atom_Å": {"Hf": [2.54, 2.54, 2.54]}, "by_charge": {"0": {"nearest_atoms_Å": {"Hf": [2.1, 2.1, 2.11]}, "guest_off_its_site_Å": 0.74, "largest_move_of_a_host_atom_Å": 0.12, "the_cell's_moment_μB": 0, "highest_filled_orbital": {"eV": -0.21, "percent_on_the_guest": 0}, "lowest_empty_orbital": {"eV": 2.12, "percent_on_the_guest": 0}}}}, "DD-RSH-CAM": {"moments_and_shares": "Hirshfeld's and Voronoi's, in our DFT code", "nearest_atoms_of_the_replaced_atom_Å": {"Hf": [2.54, 2.54, 2.54]}, "by_charge": {"0": {"nearest_atoms_Å": {"Hf": [2.09, 2.09, 2.1]}, "guest_off_its_site_Å": 0.75, "largest_move_of_a_host_atom_Å": 0.12, "the_cell's_moment_μB": 0, "highest_filled_orbital": {"eV": -0.21, "percent_on_the_guest": 0}, "lowest_empty_orbital": {"eV": 2.33, "percent_on_the_guest": 0}}}}}, "structure": {"host": {"relaxed_in": "r²SCAN+rVV10", "relaxed_by": "our DFT code", "cell": {"a": 3.63, "c": 5.88}, "sites": [["Hf", "1a", 0, 0, 0], ["S", "2d", "1/3", "2/3", 0.2446]], "starting_structure": "a calculated one from the Materials Project"}, "defect_in_r²SCAN+rVV10": {"supercell_vectors_Å": [[10.891, 0.0, 0.0], [5.446, 9.432, 0.0], [0.0, 0.0, 11.76]], "the_16_nearest_atoms_from_the_guest_by_charge_Å": {"0": [["Hf", 0.01, -1.98, -0.68], ["Hf", -1.71, 1.01, -0.68], ["Hf", 1.73, 1.0, -0.67], ["S", -1.86, -1.07, -2.15], ["S", 1.87, -1.07, -2.16], ["S", 0.01, 2.16, -2.16], ["S", -1.77, -3.11, 0.75], ["S", 1.78, -3.11, 0.74], ["S", -3.58, 0.02, 0.75], ["S", -1.8, 3.1, 0.74], ["S", 3.59, 0.02, 0.75], ["S", 1.81, 3.11, 0.75], ["Hf", -3.62, -2.08, -0.66], ["Hf", 3.63, -2.08, -0.67], ["Hf", 0.01, 4.2, -0.67], ["S", -1.81, -1.04, 3.76]]}}}, "notes": {"on all the methods": ["Charges from +2 to −2 were calculated, in a supercell of 54 atoms whose images lie 10.9 Å apart. There, at one mean-value k-point, away from Γ, VASP relaxed 23 defect structures with PBEsol, and then, with r²SCAN+rVV10, the best at each charge that the defect held. A relaxation stops, often at its first step in the second functional, once it is predicted to gain under 4 meV more in the first or 8 meV in the second (16 after its first step), and that gain is counted. One that runs out of steps may have up to 50 meV left. The size correction (after Kumagai and Oba) uses a static permittivity of 5 to 36 by axis. Of the structures in PBEsol, 4 began from random distortions, at a charge of 0. Where PBEsol left other forms near the best there, the lowest few were relaxed in r²SCAN+rVV10 too. That stage found no clearly lower state that is counted.", "An electron that might trap itself beside it wasn't sought.", "Only the nearest neighbours are listed, so longer bonds may be left out.", "Every value leaves out spin–orbit coupling, which in r²SCAN+rVV10 hardly changes the host's gap.", "The host was relaxed with its symmetry kept. On a coarser k-mesh that both codes took, VASP's gap with the supercell's PAW files differs from our DFT code's in HSE06 by −0.019 eV (−1.0%), and in DD-RSH-CAM by −0.070 eV (−3.4%). The conduction-band bottom is set by our DFT code's gap, so depths below it from VASP's cells would change by as much against VASP's own.", "DD-RSH-CAM's share of exact exchange comes from the electronic permittivity in r²SCAN, and wasn't made self-consistent. Fitted to the screening in the random-phase approximation on r²SCAN's bands, its inverse range is 1.31 Å⁻¹.", "The search can still miss a lower structure. In 91 settled defects of a random sample, twelve further random starting structures at each charge that they held lowered the least energy at some Fermi level by over 0.1 eV in 11, in r²SCAN's first supercell. The median of those falls was 0.4 eV (17% of the gap), and the largest 1.9 eV. Counting unstable charges too, 27 of 424 states fell by over 0.1 eV. This record's values include no such further random structures.", "To scale any error here, 0.1 eV is 5.4% of this crystal's gap in HSE06. The tests and other runs of ours that the methods' notes cite mostly used earlier builds of the programs."], "on r²SCAN+rVV10": ["Aligned by the mean electrostatic potential, HSE06's valence-band top lies 0.30 eV below r²SCAN+rVV10's, and its conduction-band bottom 0.20 eV above r²SCAN+rVV10's, whose gap is 1.35 eV with the supercell's settings. Unless it is said below, a deep level stays put while those edges move, so its depth changes by that edge's shift.", "With r²SCAN+rVV10, VASP also relaxed the states that are stable or nearly so in a larger supercell, of 108 atoms whose images lie 13.9 Å apart, and corrected them likewise. That changed their energies by 0.00 eV at 0. In that cell they and the perfect crystal were last relaxed with four k-points in place of one, which by itself changed their energies by up to 0.01 eV. The results include those changes, while the structures are the first cell's. Any other charge takes the change of the nearest one that was repeated. Counting from the valence-band top, the first cell alone gave no level in the gap.", "The defect is neutral at every Fermi level, with no level in the gap.", "At a charge of 0, it has 3 Hf at 2.10 Å, where S had 3 Hf at 2.54 Å, and lies 0.7 Å off the site.", "With the Fermi level at the valence-band top, the formation energy is 2.63 eV at a charge of +2. By these runs that charge is never stable, and in a larger cell the defect may not keep it.", "O₂ is taken as no richer than at 1000 K and 1 bar, and all else is at 0 K.", "The chemical potentials rest on energies at 0 K in r²SCAN+rVV10, by our DFT code, of the elements, the host and any competing phases, each relaxed within its symmetry and searched for lower magnetic states in small cells. Those phases were picked from lists of known and predicted crystals by earlier calculations and learned potentials' estimates, so one may have been missed. Unmeasured cells that seem to be only the host with a little of the guest weren't counted.", "The formation energy depends only on the difference between the two chemical potentials, and other pairs may give the same."], "on HSE06": ["Our DFT code then relaxed the perfect cell and two of the defect's structures in HSE06, on the same lattice but without dispersion forces. The perfect cell's atoms moved by up to 0.01 Å, which gained 0.01 eV, and the defect's structures were given the same moves beforehand. The valence-band top and the gap of 1.86 eV are HSE06's by our DFT code for the crystal's own cell, whose atoms were relaxed likewise, but on a k-mesh and with its symmetry kept. That widened the gap by 0.01 eV.", "At each structure's end our DFT code searched for a lower electronic state, with the net spin free. The atoms were held in that search, so it can miss a state that is lower only once they have moved. For the states that count it found none more than 0.03 eV lower.", "With r²SCAN+rVV10, VASP also relaxed the states that are stable or nearly so in a larger supercell, of 108 atoms whose images lie 13.9 Å apart, and corrected them likewise. That changed their energies by 0.00 eV at 0. In that cell they and the perfect crystal were last relaxed with four k-points in place of one, which by itself changed their energies by up to 0.01 eV. HSE06 wasn't run in that cell, and its energies at those charges are given the same changes. Any other charge takes the change of the nearest one that was repeated.", "The defect is neutral at every Fermi level, with no level found in the gap. No positive state was found to be stable in the gap. No negative state was found to be stable in the gap.", "Counting from the valence-band top, the study from r²SCAN+rVV10's energies, in HSE06's gap of 1.85 eV on r²SCAN's structure, has no level in the gap.", "At a charge of 0, it has 3 Hf at 2.10 Å, where S had 3 Hf at 2.55 Å, and lies 0.7 Å off the site.", "The defect's own relaxation in HSE06 gained 0.03 eV at +2 and 0.00 eV at 0."], "on DD-RSH-CAM": ["Our DFT code then relaxed the perfect cell and two of the defect's structures in DD-RSH-CAM, on the same lattice but without dispersion forces. The perfect cell's atoms moved by up to 0.01 Å, which gained 0.02 eV, and the defect's structures were given the same moves beforehand. The valence-band top and the gap of 2.07 eV are DD-RSH-CAM's by our DFT code for the crystal's own cell, whose atoms were relaxed likewise, but on a k-mesh and with its symmetry kept. That hardly changed the gap. DD-RSH-CAM's share of exact exchange falls from 100% at short range to 13% at long range, which is the inverse of the crystal's electronic permittivity, and is half way between at 0.4 Å. Where a band edge is made of d levels whose shell isn't full, DD-RSH-CAM's gap can be far too wide: by 1 to 3 eV in the monoxides from MnO to NiO (Liu et al., 2020, J. Phys.: Condens. Matter 32, 015502). In our tests it is 0.7 eV too wide in TiO₂, whose shell is empty, and in LiCoO₂, whose cobalt has no moment, it is 6.5 eV where HSE06 gives 4.2.", "At each structure's end our DFT code searched for a lower electronic state, with the net spin free. The atoms were held in that search, so it can miss a state that is lower only once they have moved. For the states that count it found none more than 0.03 eV lower.", "With r²SCAN+rVV10, VASP also relaxed the states that are stable or nearly so in a larger supercell, of 108 atoms whose images lie 13.9 Å apart, and corrected them likewise. That changed their energies by 0.00 eV at 0. In that cell they and the perfect crystal were last relaxed with four k-points in place of one, which by itself changed their energies by up to 0.01 eV. DD-RSH-CAM wasn't run in that cell, and its energies at those charges are given the same changes. Any other charge takes the change of the nearest one that was repeated.", "The defect is neutral at every Fermi level, with no level found in the gap. No positive state was found to be stable in the gap. No negative state was found to be stable in the gap.", "Counting from the valence-band top, the study from r²SCAN+rVV10's energies, in HSE06's gap of 1.9 eV, has no level in the gap.", "At a charge of 0, it has 3 Hf at 2.09 Å, where S had 3 Hf at 2.55 Å, and lies 0.7 Å off the site.", "The defect's own relaxation in DD-RSH-CAM gained 0.05 eV at +2 and 0.01 eV at 0."]}, "run_times": ["HSE06 single point, with a search for lower states, in our DFT code (54 atoms): 1,807 s on 8 vCPUs (Intel Xeon).", "HSE06 relaxation, with a search for lower states, in our DFT code, 3 runs (54 atoms): 562 to 1,543 s each on 8 vCPUs (AMD EPYC, Intel Xeon).", "HSE06 band edges of the host in our DFT code, 2 runs (3 atoms): 13 to 27 s each on 16 vCPUs (AMD EPYC, Intel Xeon).", "HSE06 relaxation of the host's own cell in our DFT code (3 atoms): 13 s on 8 vCPUs (Intel Xeon).", "DD-RSH-CAM single point, with a search for lower states, in our DFT code (54 atoms): 2,015 s on 8 vCPUs (Intel Xeon).", "DD-RSH-CAM relaxation, with a search for lower states, in our DFT code, 3 runs (54 atoms): 874 to 3,627 s each on 8 vCPUs (AMD EPYC, Intel Xeon).", "DD-RSH-CAM band edges of the host in our DFT code, 2 runs (3 atoms): 23 to 42 s each on 16 vCPUs (AMD EPYC, Intel Xeon).", "DD-RSH-CAM relaxation of the host's own cell in our DFT code (3 atoms): 11 s on 8 vCPUs (AMD EPYC).", "HSE06 single point of a reference in our DFT code, 2 runs (2 to 32 atoms): 10 to 114 s each on 8 vCPUs (AMD EPYC).", "r²SCAN+rVV10 single point, with a search for lower states, in our DFT code, 2 runs (54 atoms): 65 to 72 s each on 8 vCPUs (AMD EPYC, Intel Xeon).", "r²SCAN+rVV10 single point of a reference in our DFT code, 2 runs (2 to 32 atoms): 8 to 19 s each on 8 vCPUs (AMD EPYC)."]}